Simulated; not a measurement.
{"formula": "VNi5Ga4", "space_group": "P4/mmm", "property": "Bader charges", "method": {"name": "r²SCAN, with Bader's analysis of the density", "program": "our DFT code", "known_error": "In our tests on over 100 crystals, our DFT code's and VASP's mean charges of an element differed by 0.01 e in the median, and by about 0.3 e at most, in perchlorates, where our DFT code's match a calculation with all the electrons."}, "notes": ["Sites are numbered by element in the order of the structure's list, and are given only where an element's atoms differ by 0.05 e or more.", "A Bader charge is not an oxidation state: in a salt it's usually smaller, and in an alloy it also counts how the atoms share the space.", "Our own script averages the atoms' charges, and gives any maximum of the density on a bond between two like atoms of a non-metal or metalloid to those atoms.", "Electrons between the atoms, as in an electride, count as an atom's unless the density has a maximum there.", "The remaining notes are on the crystal's structure and ground state.", "r²SCAN can give a metal moments that are too large, or that the real one lacks, and can choose the wrong order."], "values": {"mean_charges_e": {"V": 1.0, "Ni": -0.46, "Ga": 0.33}, "charges_of_unlike_sites_e": {"Ni1": -0.35, "Ni2": -0.64, "Ni3": -0.34}, "mean_basin_volumes_Å3": {"V": 10.4, "Ni": 12.4, "Ga": 11.8}}, "structure": {"cell": {"a": 2.806, "c": 15.2}, "sites": [["V", "1a", 0, 0, 0], ["Ni", "1d", 0.5, 0.5, 0.5], ["Ni", "2h", 0.5, 0.5, 0.1052], ["Ni", "2h", 0.5, 0.5, 0.3023], ["Ga", "2g", 0, 0, 0.2021], ["Ga", "2g", 0, 0, 0.4011]], "relaxed_in": "r²SCAN", "starting_structure": "a calculated one from the Alexandria database"}, "ground_state": {"method": "r²SCAN", "program": "our DFT code", "energy_above_hull_meV_per_atom": 53, "magnetic_order": "ferromagnetic"}, "run_times": {"this_property": ["Our DFT code, r²SCAN single point with Bader charges (10 atoms, 784 k-points, spin-polarised): 38 s on 16 vCPUs (AMD EPYC)."]}}